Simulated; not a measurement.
{"defect": "La in place of Hf", "place": "2.4 Å from the electrode's outer plane at interface 1", "stack": "orthorhombic Hf₀.₅Zr₀.₅O₂ between W(001) electrodes", "series": ["La in place of the oxide's cation, in a stack of orthorhombic Hf₀.₅Zr₀.₅O₂ between W(001) electrodes, by its depth", "Impurities in place of the oxide's cation at interface 1, in a stack of orthorhombic Hf₀.₅Zr₀.₅O₂ between W(001) electrodes, by the element", "La in place of the oxide's cation at the interface, for orthorhombic Hf₀.₅Zr₀.₅O₂ between electrodes, by the electrode"], "model": "The clean cell has 258 atoms and an area of 133 Å², with sides of 11.4 and 11.7 Å. It repeats the electrode and the oxide with no vacuum, so it's a shorted capacitor with two interfaces, whose outer planes of metal are 18.3 Å apart. The electrode is 6 atomic planes of bcc W(001). It's strained by +3.0% and −1.2% in the plane, to fit the oxide, which has r²SCAN's lattice. The oxide has its exact formula, with no further oxygen for the electrode. Its interior is polarised across the layers, from interface 2 towards interface 1, and its planes of Hf and Zr alternate. From interface 1 to 2, its planes of 10 cations have 10, 20, 20, 20, 20, 18 and 12 O atoms before, between and after them. At interface 2 the electrode has drawn O outwards, so that the oxide's outer layers there are rebuilt and have O vacancies of their own. The learned potential PET-MAD annealed its faces from 2200 K, with springs that kept the electrode whole and the layers from mixing. r²SCAN took the lowest of 3 such stacks, tried 14 local disturbances on it (none of the last round lowered it by over 0.06 eV), and relaxed its atoms and period. It is one model, and a real interface has many structures.", "method": "Plane-wave PAW DFT, with waves that fade out about a cutoff of 510 eV and end at 561, a shifted 2×2×1 k-mesh and 0.2 eV of Gaussian smearing, extrapolated to none. The meta-GGA r²SCAN relaxed all the atoms. The screened hybrid HSE06, the meta-GGA LAK and the GGA PBEsol are single points on its structures. Each functional's last run had a search for lower electronic states, and a free spin unless a note says otherwise. A hybrid gives the oxide the widest gap of these, and is the least suited to the metal. The learned potential PET-MAD relaxed 13 starts at this site. r²SCAN relaxed 2 of the resulting forms. Before r²SCAN's lowest form was chosen, another learned potential relaxed 64 distortions of the best so far, and r²SCAN relaxed 3 of the new forms that it gave. The lattice is the clean stack's. Every formation energy includes r²SCAN's step to a 4×4×1 mesh, which is +0.01 eV. The oxide's band edges are its bulk's in the same functional, lined up by the potential at its inner atoms. The cell is neutral, so any charge on the defect comes from the electrodes, whose Fermi level sets it. Every value is for this cell's 7.5 × 10¹³ defects per cm², with no correction to a lone defect. Inside the oxide that density favours smaller charges, lowers a positive defect's levels and raises a negative one's. No value has vibrations or temperature.", "known_errors": "Against 10 measured barriers for electrons, in stacks with stoichiometric interfaces, HSE06 was 1.34 eV off on average (42% of their size), mostly too low. That failed our check, as it did no better between like cases than predicting no change. Against 8 measured barriers for electrons, in stacks with oxidised interfaces, HSE06 was 0.80 eV off on average (25% of their size), mostly too low. That failed our check, as it did no better between like cases than predicting no change. A defect's shift of the barrier had the measured sign in 9 of 9 cases in HSE06, as a median over sites, though 7 of those medians were under 0.1 eV. No formation energy or size of a shift was checked. Where this model's barriers differ from a real gate's, a defect inside the oxide can take another charge there, and its energy differs by about its charge times that. In r²SCAN, doubling the cell's area (at one k-point) lowered the formation energies of charged defects inside the oxide by 0.07 to 0.21 eV in HfO₂ (four cases, averaging 3.5% of their mean size) and by 0.4 to 0.5 eV in SiO₂ (three, 23%). It moved two in amorphous Al₂O₃ by −0.1 and +0.7 eV, the second of which had rebuilt the small cell's glass, and two at an interface by up to 0.06 eV. A harder search, from other random starts, agreed within 0.02 eV in 22 of 23 sampled cases, and lowered one O vacancy in a glass by 1.4 eV (23%). Both used only PET-MAD. Further starts from another learned potential lowered 5 of 50 cases by over 0.1 eV, by a median of 0.4 eV (19%) and up to 4.8, and the method says whether this case had those. No search annealed, so a lower form can still be missed, above all in a glass.", "notes": ["In r²SCAN O83 has left its site, 1.6 Å from the electrode's outer plane at interface 1, for a place 1.9 Å away and 1.8 Å from the electrode's outer plane at interface 1. So the values are of the defect together with that rearrangement.", "In PBEsol the oxide's inner atoms hold a little charge at the Fermi level, in the tails of the electrode's states or in states of their own."], "conventions": "A formation energy exchanges atoms with double hcp La and hcp Hf. A solid element has its r²SCAN structure and no spin, and a hybrid's energy for a metal is a doubtful zero. Edges and peaks count from the Fermi level, and the near atoms' places from the defect, with z rising through the oxide from interface 1 to 2. The barrier runs from the Fermi level to the oxide's conduction edge. The bands' shift fades towards a far electrode because the two are shorted. The barrier's shift follows that of the bands back to the nearer interface, and a positive one raises the electrode's effective work function. A peak is one in the density of Kohn–Sham states on the oxide's atoms near the defect, between −5 and +2.8 eV, and isn't a charge transition level. An orbital of both spins that lay wholly on those atoms would count as two states.", "the_site_in_the_clean_stack_in_r²SCAN": [{"atom": "Hf92", "bonds_angstrom": ["O 2.07", "O 2.18", "O 2.19", "O 2.21", "O 2.21", "O 2.25"], "bader_charge": 2.4}], "formation_energy_eV": {"HSE06": -0.65, "LAK": -0.4, "r²SCAN": -0.72, "PBEsol": -0.84}, "electron_barrier_of_the_clean_interface_eV": {"HSE06": 1.09, "LAK": 0.78, "r²SCAN": 0.76, "PBEsol": 0.59}, "shift_of_that_barrier_eV": {"HSE06": 0.06, "LAK": 0.05, "r²SCAN": 0.05, "PBEsol": 0.06}, "agreement_of_the_functionals": {"formation_energy": "the same sign in all, with a spread of 0.44 eV, or 67% of its mean size", "shift_of_the_barrier": "the same sign in all, with a spread of 0.01 eV"}, "relaxed_structure": {"r²SCAN": {"bonds_angstrom": {"La259": {"O103": 2.38, "O82": 2.38, "O111": 2.52, "O114": 2.54, "O99": 2.59, "O83": 2.68, "W76": 3.41, "W71": 3.59}}, "new_bonds_between_host_atoms_angstrom": {"O83–Hf94": 2.16}, "broken_bonds_angstrom": {"W76–O83": 4.16}, "largest_move_of_a_host_atom_angstrom": {"within 5 Å": 1.9, "beyond": 0.21}, "near_atoms_angstrom": {"La259": [0.0, 0.0, 0.0], "O103": [-0.76, 1.65, 1.55], "O82": [0.57, -2.24, -0.58], "O111": [0.2, -1.35, 2.11], "O114": [1.93, 0.56, 1.55], "O99": [-2.11, -0.81, 1.26], "O83": [0.32, 2.58, -0.62], "W75": [0.56, -1.86, -2.5], "W76": [-2.43, 0.02, -2.39], "Zr124": [1.0, 2.16, 2.67], "W71": [2.43, 1.05, -2.41], "Zr119": [-2.29, 0.86, 2.67], "Hf95": [3.61, 0.53, 0.11], "Zr123": [2.1, -1.46, 2.62], "W72": [-0.33, 2.74, -2.48], "O88": [-3.55, 0.74, -0.78], "Hf91": [-1.29, 3.53, 0.43]}}}, "other_minima_without_the_electronic_search": {"r²SCAN": [{"eV_higher": 0.06, "bonded_to": "six O and one W"}, {"eV_higher": 0.64, "bonded_to": "six O and two W"}, {"eV_higher": 1.37, "bonded_to": "six O and one W"}]}, "electrons": {"HSE06": {"oxide_edges_nearest_the_defect_in_the_clean_stack_eV": {"valence": -4.46, "conduction": 1.11}, "those_edges_as_the_layer_of_defects_shifts_them_eV": {"valence": -4.43, "conduction": 1.14}, "peaks_that_it_adds_in_that_gap": "none found", "bader_electrons_gained_by_the_electrode": -0.11, "bader_charges": {"La259": 1.97, "O103": -1.36, "O82": -1.33, "O111": -1.33, "O114": -1.41, "O99": -1.38, "O83": -1.39}, "their_changes_from_the_clean_stack": {"O103": 0.0, "O82": 0.03, "O111": 0.01, "O114": 0.03, "O99": 0.02, "O83": -0.04}, "spin_on_the_near_atoms_muB": 0.0, "shift_of_the_oxide's_bands_eV_by_distance_from_that_interface": {"4 Å": 0.04, "7 Å": 0.04, "9 Å": 0.04, "12 Å": 0.03, "14 Å": 0.02}}, "LAK": {"oxide_edges_nearest_the_defect_in_the_clean_stack_eV": {"valence": -3.78, "conduction": 0.8}, "those_edges_as_the_layer_of_defects_shifts_them_eV": {"valence": -3.75, "conduction": 0.83}, "peaks_that_it_adds_in_that_gap": "none found", "bader_electrons_gained_by_the_electrode": -0.11, "bader_charges": {"La259": 1.97, "O103": -1.36, "O82": -1.33, "O111": -1.32, "O114": -1.41, "O99": -1.38, "O83": -1.38}, "their_changes_from_the_clean_stack": {"O103": 0.0, "O82": 0.03, "O111": 0.02, "O114": 0.02, "O99": 0.02, "O83": -0.04}, "spin_on_the_near_atoms_muB": 0.37, "shift_of_the_oxide's_bands_eV_by_distance_from_that_interface": {"4 Å": 0.04, "7 Å": 0.03, "9 Å": 0.04, "12 Å": 0.03, "14 Å": 0.02}}, "r²SCAN": {"oxide_edges_nearest_the_defect_in_the_clean_stack_eV": {"valence": -3.68, "conduction": 0.77}, "those_edges_as_the_layer_of_defects_shifts_them_eV": {"valence": -3.64, "conduction": 0.81}, "peaks_that_it_adds_in_that_gap": "none found", "bader_electrons_gained_by_the_electrode": -0.1, "bader_charges": {"La259": 1.93, "O103": -1.34, "O82": -1.31, "O111": -1.3, "O114": -1.39, "O99": -1.36, "O83": -1.36}, "their_changes_from_the_clean_stack": {"O103": 0.0, "O82": 0.03, "O111": 0.01, "O114": 0.03, "O99": 0.02, "O83": -0.04}, "spin_on_the_near_atoms_muB": 0.0, "shift_of_the_oxide's_bands_eV_by_distance_from_that_interface": {"4 Å": 0.04, "7 Å": 0.04, "9 Å": 0.04, "12 Å": 0.03, "14 Å": 0.02}}, "PBEsol": {"oxide_edges_nearest_the_defect_in_the_clean_stack_eV": {"valence": -3.27, "conduction": 0.6}, "those_edges_as_the_layer_of_defects_shifts_them_eV": {"valence": -3.23, "conduction": 0.64}, "peaks_that_it_adds_in_that_gap": "none found", "bader_electrons_gained_by_the_electrode": -0.07, "bader_charges": {"La259": 1.83, "O103": -1.28, "O82": -1.25, "O111": -1.25, "O114": -1.33, "O99": -1.3, "O83": -1.3}, "their_changes_from_the_clean_stack": {"O103": 0.0, "O82": 0.03, "O111": 0.01, "O114": 0.03, "O99": 0.02, "O83": -0.04}, "spin_on_the_near_atoms_muB": 0.0, "shift_of_the_oxide's_bands_eV_by_distance_from_that_interface": {"4 Å": 0.04, "7 Å": 0.04, "9 Å": 0.04, "12 Å": 0.03, "14 Å": 0.02}}}, "run_times": ["search of the defect's forms with the learned potential PET-MAD (258 atoms): 175 s on 16 vCPUs (AMD EPYC).", "relaxation with r²SCAN, 6 runs (258 atoms): 137 to 1,738 s each on 16 vCPUs (AMD EPYC, AMD EPYC 9755, Intel Xeon 6975P-C, Intel Xeon Platinum 8375C).", "single point with r²SCAN, 4 runs (258 atoms): 420 to 3,266 s each on 32 vCPUs (AMD EPYC, Intel Xeon).", "relaxations with a learned potential, and not DFT (258 atoms): 10 s on one shared H100.", "single point with HSE06, 2 runs (258 atoms): 244 to 314 s each on one H100.", "single point with LAK, 2 runs (258 atoms): 1,555 to 10,181 s each on 32 vCPUs (AMD EPYC, AMD EPYC 9755).", "single point with PBEsol, 2 runs (258 atoms): 696 to 1,533 s each on 32 vCPUs (AMD EPYC, Intel Xeon)."]}